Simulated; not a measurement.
{"material": "Sc₅Sn₃ on 4H-SiC(000-1)", "family": "contacts to silicon carbide", "design": {"semiconductor": "4H-SiC", "face": "(000-1)", "contact": "Sc5Sn3"}, "name": "Sc₅Sn₃ on 4H-SiC(000-1)", "semiconductor": "4H-SiC", "semiconductor_face": "(000-1)", "contact": "Sc5Sn3", "contact_structure": "relaxed from COD 8104090", "contact_space_group": "P6_3/mcm", "spin": "none, so any magnetic order is left out", "terminating_element": null, "segregated_element": null, "method": "Periodic cells of alternating semiconductor and contact, each with two interfaces and its own orientation of the contact, which takes the strain. The learned potential PET-MAD chose each cell's endings and arrangement. Our DFT code then relaxed all but the semiconductor's middle in r²SCAN (PAW, 480 eV). A barrier joins r²SCAN's Fermi level to the bulk's HSE06 band edges through the electrostatic potential in that middle, with spin–orbit coupling in the valence edge. It is the named face's, and the interface energy is the mean of that face's and the opposite one's. The interface energy is against the bulk semiconductor and the strained contact, whose strain energy is the learned potential's, at the chemical potentials given, which are in the middle of any range that is left free, and against the pure element for any added atoms. That with no reservoir has each cell at the potentials that favour it least, of those that the two crystals allow. A relaxation has settled once its forces are under 0.12 eV/Å and the next step promises under 0.03 eV, or once they are under 0.35 eV/Å and two steps have gained under 0.03 eV.", "check_against_measurements": {"summary": "This method failed its comparison with measurements on such contacts. Against 8 published barriers of cleanly laid or reacted contacts on bare 6H-SiC, it was 0.39 eV off (root mean square), and 0.18 eV too high on average. Seven more, on oxygen-covered 3C-SiC, were 0.71 eV too low. Over all 15, the difference between two contacts was 0.51 eV off, which is worse than the 0.41 eV of predicting none, and had the right sign in only 12 of 23 pairs that differ by 0.2 eV or more. Most compounds, and interface energies, are unchecked. The calculated gaps are 0.11 to 0.14 eV under the measured ones in Hara's thesis (Kyoto University). So these values are this method's, and aren't known to be a real contact's.", "properties": {}}, "notes": ["with one cell, the barrier is that of the arrangement found, and another search could give a different one", "on this polar face the barrier is rough, as the potential's slope in the semiconductor's middle is followed in a straight line to the face", "every interface is clean and at 0 K; the search lets the outer 3 to 4 Å of each crystal mix, which for a reactive metal can take up most or all of the contact, as that may be only 11 Å thick", "the search is short and can miss the lowest arrangement, and the barriers have no image lowering or band bending", "the k-mesh is shifted to leave out the zone's centre, so states at a band's very edge aren't sampled; a negative barrier means that the Fermi level lies in the band, and its size is rough", "VASP supplied the band edges' small steps from the k-mesh to the true extrema, and the spin–orbit shift", "the search could add or remove outer atoms, so the element that meets the contact needn't be the one that usually ends this face"], "electron_barrier_eV": 1.04, "hole_barrier_eV": 2.09, "hse06_band_gap_eV": 3.14, "interface_energy_J_per_m2": 1.21, "interface_energy_with_no_reservoir_J_per_m2": 1.31, "values_are": "means over the cells", "cells_without_a_result": 0, "barrier_standard_error_eV": 0.27, "barrier_standard_error_is": "from the 0.27 eV by which such a contact's cells usually scatter", "chemical_potentials_against_the_elements_eV": {"Si": -0.36, "C": -0.36, "Sc": -0.66, "Sn": -1.1}, "cells": [{"contact_face": "(0001)", "contact_strains_percent": [-3.4, -3.4], "area_angstrom2": 57.4, "formula": "C65Sc25Si63Sn15", "electron_barrier_eV": 1.04, "hole_barrier_eV": 2.09, "interface_energy_J_per_m2": 1.21, "rough_electron_barrier_at_the_opposite_face_eV": 1.17, "k_mesh": [4, 4, 1], "largest_force_eV_per_angstrom": 0.099, "relaxation_settled": true, "thickest_mixed_layer_angstrom": 0.8, "contact_atoms": 40, "contact_atoms_over_3.6_angstrom_from_the_semiconductors": 23, "structure_from_the_learned_potential": {"lattice_angstrom": [[6.152, 5.327, 0.0], [-7.689, 2.664, 0.0], [-2.903, -1.767, 38.716]], "species": ["Sn", "Sc", "Sc", "Sn", "Sn", "Sc", "Sc", "C", "Sc", "Sn", "Sn", "Sc", "Sc", "Sc", "C", "Si", "Si", "Si", "Si", "Si", "Si", "Si", "C", "C", "C", "C", "C", "C", "C", "Si", "Si", "Si", "Si", "Si", "Si", "Si", "C", "C", "C", "C", "C", "C", "C", "Si", "Si", "Si", "Si", "Si", "Si", "Si", "C", "C", "C", "C", "C", "C", "C", "Si", "Si", "Si", "Si", "Si", "Si", "Si", "C", "C", "C", "C", "C", "C", "C", "Si", "Si", "Si", "Si", "Si", "Si", "Si", "C", "C", "C", "C", "C", "C", "C", "Si", "Si", "Si", "Si", "Si", "Si", "Si", "C", "C", "C", "C", "C", "C", "C", "Si", "Si", "Si", "Si", "Si", "Si", "Si", "C", "C", "C", "C", "C", "C", "C", "Si", "Si", "Si", "Si", "Si", "Si", "Si", "C", "C", "C", "C", "C", "C", "C", "Si", "Si", "Si", "Si", "Si", "Si", "Si", "C", "C", "C", "C", "C", "C", "C", "Sc", "Sc", "Sc", "Sc", "Sc", "Sn", "Sn", "Sn", "Sn", "Sc", "Sc", "Sc", "Sn", "Sn", "Sc", "Sc", "Sn", "Sc", "Sc", "Sn", "Sn", "Sn", "Sc", "Sc", "Sc", "Sc", "Sc"], "cartesian_positions_angstrom": [[-4.733, 3.668, -15.651], [-2.054, 4.544, -15.611], [-3.137, 1.372, -15.596], [0.754, 4.82, -15.533], [5.078, 4.781, -15.496], [0.151, 2.028, -15.443], [2.76, 3.288, -13.938], [0.79, 1.97, -13.337], [-6.142, 2.548, -13.189], [-2.157, 5.959, -12.823], [2.12, 5.894, -12.77], [-1.219, 0.933, -12.666], [-0.076, 3.864, -12.624], [-3.333, 3.453, -12.544], [1.749, 2.269, -12.299], [-1.545, 2.672, -10.476], [1.597, 2.576, -10.461], [-1.48, 7.964, -10.386], [-4.691, 2.619, -10.368], [3.038, 5.34, -10.341], [-3.042, 5.37, -10.346], [0.02, 5.395, -10.35], [0.033, 3.555, -9.899], [-3.1, 3.55, -9.852], [-1.528, 0.885, -9.847], [3.071, 3.547, -9.8], [-6.159, 3.545, -9.679], [-1.52, 6.228, -9.687], [1.534, 6.223, -9.663], [0.007, 3.559, -7.925], [-3.083, 3.551, -7.904], [-1.532, 0.892, -7.9], [3.073, 3.552, -7.884], [-6.153, 3.55, -7.824], [-1.533, 6.224, -7.825], [1.534, 6.218, -7.81], [-1.536, 4.428, -7.283], [-0.008, 1.79, -7.273], [-3.064, 1.784, -7.266], [4.604, 4.45, -7.261], [-4.604, 4.444, -7.257], [1.534, 4.427, -7.257], [-0.002, 7.108, -7.207], [-0.005, 1.784, -5.36], [1.536, 4.433, -5.352], [-4.606, 4.442, -5.352], [4.609, 4.446, -5.353], [-3.068, 1.781, -5.356], [-1.536, 4.433, -5.363], [-0.001, 7.106, -5.328], [-6.152, 3.56, -4.726], [3.076, 3.553, -4.726], [-3.073, 3.552, -4.727], [-1.544, 6.211, -4.728], [-1.536, 0.891, -4.726], [-0.002, 3.553, -4.725], [1.544, 6.214, -4.726], [-6.152, 3.552, -2.832], [3.076, 3.552, -2.832], [-3.076, 3.552, -2.832], [-1.538, 6.215, -2.832], [-1.538, 0.888, -2.832], [0.0, 3.552, -2.832], [1.538, 6.215, -2.832], [-4.614, 2.664, -2.209], [-3.076, 5.327, -2.209], [-1.538, 2.664, -2.209], [0.0, 5.327, -2.209], [0.0, 0.0, -2.209], [1.538, 2.664, -2.209], [3.076, 5.327, -2.209], [-4.614, 2.664, -0.315], [-3.076, 5.327, -0.315], [-1.538, 2.664, -0.315], [0.0, 5.327, -0.315], [0.0, 0.0, -0.315], [1.538, 2.664, -0.315], [3.076, 5.327, -0.315], [-6.152, 3.552, 0.315], [3.076, 3.552, 0.315], [-3.076, 3.552, 0.315], [-1.538, 6.215, 0.315], [-1.538, 0.888, 0.315], [0.0, 3.552, 0.315], [1.538, 6.215, 0.315], [-6.152, 3.552, 2.203], [3.076, 3.552, 2.203], [-3.076, 3.552, 2.203], [-1.538, 6.215, 2.203], [-1.538, 0.888, 2.203], [0.0, 3.552, 2.203], [1.538, 6.215, 2.203], [0.0, 1.776, 2.826], [1.538, 4.44, 2.826], [-4.614, 4.44, 2.826], [4.614, 4.44, 2.826], [-3.076, 1.776, 2.826], [-1.538, 4.44, 2.826], [0.0, 7.103, 2.826], [-0.0, 1.775, 4.723], [1.536, 4.443, 4.718], [-4.617, 4.44, 4.718], [4.616, 4.441, 4.719], [-3.079, 1.772, 4.718], [-1.537, 4.436, 4.718], [0.004, 7.102, 4.718], [-6.152, 3.546, 5.358], [3.074, 3.557, 5.348], [-3.081, 3.546, 5.348], [-1.532, 6.212, 5.348], [-1.542, 0.889, 5.358], [0.003, 3.553, 5.358], [1.537, 6.214, 5.369], [-3.082, 3.537, 7.223], [3.067, 3.56, 7.224], [-1.526, 6.214, 7.224], [-1.548, 0.894, 7.242], [0.012, 3.552, 7.242], [-6.156, 3.536, 7.242], [1.537, 6.213, 7.26], [-3.077, 5.324, 7.798], [-1.532, 2.681, 7.85], [6.13, 5.32, 7.851], [1.552, 2.645, 7.851], [0.007, 5.326, 7.897], [-4.617, 2.653, 7.897], [3.07, 5.331, 7.898], [-3.075, 5.325, 9.632], [-1.521, 2.746, 9.741], [6.07, 5.296, 9.742], [1.604, 2.605, 9.742], [-4.653, 2.692, 9.811], [-0.005, 5.276, 9.811], [3.123, 5.344, 9.812], [-1.553, 0.993, 10.42], [-6.236, 3.482, 10.419], [0.102, 3.51, 10.419], [-3.082, 3.6, 10.421], [3.124, 3.531, 10.421], [-1.576, 6.182, 10.422], [1.539, 6.213, 10.559], [0.003, 1.773, 11.915], [-3.098, 2.006, 12.103], [-0.183, 6.965, 12.102], [1.75, 4.346, 12.105], [-3.076, 5.329, 12.135], [-0.736, 4.287, 13.771], [4.347, 5.211, 13.777], [-5.147, 3.82, 13.773], [1.543, 6.217, 14.586], [0.002, 1.781, 15.192], [-3.076, 5.321, 15.274], [3.358, 5.58, 16.974], [-1.54, 7.289, 16.941], [-2.145, 3.016, 16.962], [0.079, 4.957, 16.973], [-4.974, 2.784, 16.97], [2.145, 3.015, 16.964], [-3.068, 5.337, 18.483], [-0.004, 1.76, 18.472], [4.607, 5.146, 20.069], [-5.219, 4.072, 20.03], [-0.916, 4.089, 20.032], [1.901, 4.336, 20.058], [-0.275, 6.84, 20.064], [-3.162, 2.138, 20.061], [0.02, 1.805, 21.609], [-3.09, 5.299, 21.669]]}, "structure_relaxed_in_r2scan": {"lattice_angstrom": [[6.152, 5.327, 0.0], [-7.689, 2.664, 0.0], [-2.857, -1.706, 38.762]], "species": ["Sn", "Sc", "Sc", "Sn", "Sn", "Sc", "Sc", "C", "Sc", "Sn", "Sn", "Sc", "Sc", "Sc", "C", "Si", "Si", "Si", "Si", "Si", "Si", "Si", "C", "C", "C", "C", "C", "C", "C", "Si", "Si", "Si", "Si", "Si", "Si", "Si", "C", "C", "C", "C", "C", "C", "C", "Si", "Si", "Si", "Si", "Si", "Si", "Si", "C", "C", "C", "C", "C", "C", "C", "Si", "Si", "Si", "Si", "Si", "Si", "Si", "C", "C", "C", "C", "C", "C", "C", "Si", "Si", "Si", "Si", "Si", "Si", "Si", "C", "C", "C", "C", "C", "C", "C", "Si", "Si", "Si", "Si", "Si", "Si", "Si", "C", "C", "C", "C", "C", "C", "C", "Si", "Si", "Si", "Si", "Si", "Si", "Si", "C", "C", "C", "C", "C", "C", "C", "Si", "Si", "Si", "Si", "Si", "Si", "Si", "C", "C", "C", "C", "C", "C", "C", "Si", "Si", "Si", "Si", "Si", "Si", "Si", "C", "C", "C", "C", "C", "C", "C", "Sc", "Sc", "Sc", "Sc", "Sc", "Sn", "Sn", "Sn", "Sn", "Sc", "Sc", "Sc", "Sn", "Sn", "Sc", "Sc", "Sn", "Sc", "Sc", "Sn", "Sn", "Sn", "Sc", "Sc", "Sc", "Sc", "Sc"], "cartesian_positions_angstrom": [[-4.792, 3.588, -15.695], [-2.105, 4.462, -15.606], [-3.169, 1.302, -15.579], [0.707, 4.765, -15.549], [5.037, 4.708, -15.536], [0.122, 1.957, -15.39], [2.723, 3.173, -13.973], [0.766, 1.919, -13.297], [-6.152, 2.501, -13.102], [-2.198, 5.901, -12.896], [2.141, 5.803, -12.809], [-1.233, 0.873, -12.654], [-0.077, 3.815, -12.624], [-3.32, 3.412, -12.539], [1.734, 2.266, -12.275], [-1.548, 2.67, -10.454], [1.602, 2.584, -10.436], [-1.447, 7.974, -10.409], [-4.724, 2.633, -10.395], [3.036, 5.356, -10.353], [-3.026, 5.382, -10.373], [0.024, 5.408, -10.382], [0.032, 3.56, -9.882], [-3.106, 3.559, -9.851], [-1.52, 0.881, -9.825], [3.083, 3.558, -9.797], [-6.155, 3.568, -9.647], [-1.51, 6.232, -9.696], [1.533, 6.235, -9.666], [0.009, 3.562, -7.922], [-3.086, 3.555, -7.909], [-1.526, 0.892, -7.899], [3.079, 3.557, -7.885], [-6.149, 3.559, -7.815], [-1.527, 6.23, -7.839], [1.533, 6.228, -7.82], [-1.535, 4.435, -7.28], [-0.006, 1.796, -7.257], [-3.062, 1.787, -7.261], [4.61, 4.452, -7.253], [-4.599, 4.451, -7.243], [1.538, 4.436, -7.254], [0.0, 7.113, -7.199], [-0.004, 1.787, -5.355], [1.537, 4.437, -5.355], [-4.602, 4.447, -5.35], [4.612, 4.448, -5.354], [-3.068, 1.784, -5.357], [-1.535, 4.436, -5.366], [0.0, 7.108, -5.33], [-6.15, 3.562, -4.721], [3.077, 3.557, -4.721], [-3.071, 3.555, -4.722], [-1.542, 6.214, -4.723], [-1.536, 0.893, -4.722], [-0.0, 3.557, -4.722], [1.545, 6.217, -4.722], [-6.152, 3.552, -2.832], [3.076, 3.552, -2.832], [-3.076, 3.552, -2.832], [-1.538, 6.215, -2.832], [-1.538, 0.888, -2.832], [0.0, 3.552, -2.832], [1.538, 6.215, -2.832], [-4.614, 2.664, -2.209], [-3.076, 5.327, -2.209], [-1.538, 2.664, -2.209], [0.0, 5.327, -2.209], [0.0, 0.0, -2.209], [1.538, 2.664, -2.209], [3.076, 5.327, -2.209], [-4.614, 2.664, -0.315], [-3.076, 5.327, -0.315], [-1.538, 2.664, -0.315], [0.0, 5.327, -0.315], [0.0, 0.0, -0.315], [1.538, 2.664, -0.315], [3.076, 5.327, -0.315], [-6.152, 3.552, 0.315], [3.076, 3.552, 0.315], [-3.076, 3.552, 0.315], [-1.538, 6.215, 0.315], [-1.538, 0.888, 0.315], [0.0, 3.552, 0.315], [1.538, 6.215, 0.315], [-6.152, 3.552, 2.203], [3.076, 3.552, 2.203], [-3.076, 3.552, 2.203], [-1.538, 6.215, 2.203], [-1.538, 0.888, 2.203], [0.0, 3.552, 2.203], [1.538, 6.215, 2.203], [0.0, 1.776, 2.826], [1.538, 4.44, 2.826], [-4.614, 4.44, 2.826], [4.614, 4.44, 2.826], [-3.076, 1.776, 2.826], [-1.538, 4.44, 2.826], [0.0, 7.103, 2.826], [0.0, 1.776, 4.722], [1.538, 4.444, 4.717], [-4.617, 4.441, 4.718], [4.616, 4.442, 4.718], [-3.079, 1.774, 4.717], [-1.538, 4.437, 4.718], [0.003, 7.102, 4.717], [-6.151, 3.546, 5.352], [3.075, 3.559, 5.346], [-3.082, 3.548, 5.346], [-1.532, 6.212, 5.346], [-1.543, 0.89, 5.352], [0.004, 3.555, 5.352], [1.538, 6.216, 5.363], [-3.082, 3.543, 7.226], [3.071, 3.561, 7.227], [-1.528, 6.215, 7.227], [-1.547, 0.897, 7.24], [0.012, 3.555, 7.24], [-6.155, 3.54, 7.24], [1.538, 6.216, 7.259], [-3.076, 5.327, 7.807], [-1.532, 2.684, 7.842], [6.13, 5.323, 7.843], [1.552, 2.648, 7.842], [0.009, 5.329, 7.892], [-4.617, 2.656, 7.892], [3.07, 5.335, 7.893], [-3.075, 5.328, 9.653], [-1.526, 2.733, 9.733], [6.087, 5.303, 9.735], [1.595, 2.621, 9.734], [-4.644, 2.692, 9.807], [-0.009, 5.285, 9.806], [3.118, 5.337, 9.808], [-1.547, 0.986, 10.404], [-6.228, 3.493, 10.402], [0.09, 3.513, 10.399], [-3.079, 3.591, 10.412], [3.113, 3.536, 10.407], [-1.572, 6.192, 10.411], [1.539, 6.214, 10.555], [0.012, 1.782, 11.899], [-3.098, 1.991, 12.105], [-0.183, 6.956, 12.106], [1.737, 4.356, 12.127], [-3.103, 5.32, 12.172], [-0.772, 4.278, 13.772], [4.373, 5.192, 13.774], [-5.15, 3.83, 13.771], [1.544, 6.193, 14.608], [0.01, 1.788, 15.217], [-3.091, 5.302, 15.326], [3.37, 5.565, 17.026], [-1.528, 7.28, 16.954], [-2.158, 3.0, 17.004], [0.067, 4.931, 17.025], [-4.985, 2.799, 17.021], [2.138, 3.014, 17.008], [-3.065, 5.353, 18.506], [-0.013, 1.741, 18.496], [4.616, 5.142, 20.117], [-5.218, 4.068, 20.034], [-0.919, 4.084, 20.039], [1.901, 4.328, 20.09], [-0.261, 6.828, 20.104], [-3.171, 2.122, 20.081], [0.04, 1.825, 21.639], [-3.093, 5.276, 21.686]]}}], "notes_on_the_results": {"notes": ["the search could add or remove atoms at the chemical potentials given, as if from a reservoir, and the interface energy includes what that gained; had the two crystals been their only source, with pure elements left over, the same cells would give 1.31 J/m², or less if those elements reacted in turn"]}, "run_times": ["structure search with the learned potential PET-MAD (168 atoms): 767 s on 16 vCPUs (AMD EPYC).", "r²SCAN relaxation in our DFT code (168 atoms): 177 s on 16 vCPUs (Intel Xeon).", "r²SCAN single point in our DFT code (168 atoms): 425 s on 16 vCPUs (AMD EPYC)."]}